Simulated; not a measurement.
{"formula": "C7H5Cl2NO", "space_group": "Cc", "property": "spin–orbit splittings at the band edges", "method": {"name": "r²SCAN with spin–orbit coupling", "program": "dft", "known_error": "In our tests on 11 semiconductors with no atom heavier than tellurium, r²SCAN's split-off energies were typically 5% under the measured ones (in Carrier and Wei, arXiv:cond-mat/0403409), while its gaps are usually too narrow, and its spin splittings have had only one test against measurement (Sakano et al., arXiv:1205.3005)."}, "notes": ["The bands, and so the gap, were made self-consistent with spin–orbit coupling, with no atom moved.", "Coordinates of k are in the reciprocal axes of the conventional cell.", "The remaining notes are on the crystal's structure and ground state.", "In a crystal of molecules, the gap in r²SCAN+rVV10 was typically 35 to 45% narrower than by G₀W₀ in our tests."], "structure": {"cell": {"a": 7.831, "b": 14.503, "c": 7.033, "beta": 108.22}, "sites": [["C", "4a", 0, 0.0232, 0], ["C", "4a", 0.0144, 0.072, 0.5098], ["C", "4a", 0.024, 0.2301, 0.0017], ["C", "4a", 0.1476, 0.0753, 0.1109], ["C", "4a", 0.1677, 0.118, 0.6241], ["C", "4a", 0.3042, 0.0316, 0.228], ["C", "4a", 0.3113, 0.0636, 0.7329], ["H", "4a", 0.0623, 0.302, 0.0434], ["H", "4a", 0.1748, 0.1925, 0.6279], ["H", "4a", 0.2528, 0.2044, 0.2176], ["H", "4a", 0.3785, 0.4438, 0.409], ["H", "4a", 0.4197, 0.0716, 0.313], ["O", "4a", 0.3855, 0.2904, 0.3676], ["N", "4a", 0.1472, 0.1714, 0.1143], ["Cl", "4a", 0.3311, 0.3638, 0.8694], ["Cl", "4a", 0.5075, 0.1158, 0.8799]], "relaxed_in": "r²SCAN+rVV10", "starting_structure": "a measured one from the Crystallography Open Database"}, "values": {"r²SCAN_gap_without_the_coupling_eV": 3.86, "r²SCAN_gap_with_the_coupling_eV": 3.86, "valence_top_at": "zone-boundary point k = (0, 1, 0)", "conduction_bottom_at": "Γ", "valence_spin_splitting_meV": 0, "valence_spin_splitting_coefficient_α_eV_Å": "under 0.05", "conduction_spin_splitting_meV": 0, "conduction_spin_splitting_coefficient_α_eV_Å": "under 0.05"}, "ground_state": {"method": "r²SCAN+rVV10", "program": "dft", "energy_above_hull_meV_per_atom": 268, "magnetic_order": "none"}, "notes_on_the_results": {"notes": ["Without the coupling, neither edge is a threefold level that lies clear of the other bands, so no split-off energy is given.", "Spins at the valence edge: the band's two branches lie within 1 meV of each other. Near the zone-boundary point k = (0, 1, 0) they have no splitting that is linear in k, or one with a coefficient under 0.05 eV Å.", "Spins at the conduction edge: the band's two branches lie within 1 meV of each other. Near Γ they have no splitting that is linear in k, or one with a coefficient under 0.05 eV Å.", "The remaining notes are on the crystal's structure and ground state.", "Its volume ends 6% smaller than in the measured structure from which it began. The calculation leaves out thermal and zero-point expansion."]}, "run_times": {"this_property": ["r²SCAN single point (32 atoms, 24 k-points): 11 s on 4 vCPUs (Intel Xeon).", "r²SCAN single point (32 atoms, 120 k-points): 9 s on 16 vCPUs (AMD EPYC).", "r²SCAN single point with band energies, 2 runs (32 atoms, 24 k-points): 12 s (bands at 46 k-points) and 14 s (bands at 80 k-points) on 16 vCPUs (AMD EPYC).", "r²SCAN single point with band energies (32 atoms, 24 k-points, bands at 8 k-points): 34 s on 4 vCPUs (Intel Xeon).", "r²SCAN+SOC single point with band energies (32 atoms, 24 k-points, with a search for the band edges over many further k-points): 54 s on 16 vCPUs (AMD EPYC).", "Together these used 27 vCPU-minutes."]}}